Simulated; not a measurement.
{"formula": "LaCo2BC", "space_group": "Cmcm", "property": "relaxed structure and formation energy", "method": {"name": "r²SCAN", "program": "dft", "known_error": "On magnetic metals in our tests, it missed measured formation enthalpies by 0.08 eV per atom and volumes by 2% on average. Its competing phases and elements may have used any of our builds. Put on one zero, their energies agreed within 0.13 meV per atom in nine of ten, but about one magnetic run in fifty ended in another state."}, "notes": ["The hull is built from a list of measured and predicted phases of these elements, in the same method. Most of those were relaxed by a learned potential and then loosely by DFT, which in a few left the potential's cell as it was.", "In our tests the cohesive energies of 22 transition metals missed by 0.4 eV per atom on average, and a compound carries its elements' errors in proportion.", "The states at the Fermi level are averaged over about 0.1 eV.", "Our list of phases has no other structure of this formula, so none was compared.", "r²SCAN puts the magnetic metals Cr, Fe and Co too low in energy beside many of their compounds, so one that has been made can seem unstable, most of all where that element is among its competing phases. In our tests, the formation energies of CoSb, Co₂P, Zr₂Co, HfCo₂, FeGe, FeSi and Cr₃Si lay about 0.1 to 0.2 eV per atom above measured ones, but those of Pt's alloys with Cr or Fe (CrPt₃, FePt, FePt₃ and Fe₃Pt) lay about as far below."], "caution": "Some of these results are doubtful; see the notes after them.", "values": {"formation_energy_eV_per_atom": 0.025, "energy_above_hull_meV_per_atom": 367, "cohesive_energy_eV_per_atom": 5.41, "band_gap_eV": 0.0, "states_at_fermi_level_per_eV_per_atom": 0.6, "unenhanced_sommerfeld_coefficient_mJ_per_K2_per_mol_of_atoms": 1.42, "density_g_per_cm3": 7.24, "volume_Å3_per_atom": 12.83, "magnetic_order": "antiferromagnetic", "kind_of_order_is_decided_in_this_method": true, "net_moment_μB_per_formula_unit": 0.0, "dimensions_of_bonding": 3, "is_polar": false, "nearest_neighbours_Å": {"Co–C": 1.78, "Co–B": 2.21, "La–C": 2.6}, "neighbours": {"La": "4 C at 2.60 Å, 3 B (1 at 2.88 and 2 at 2.90 Å), 10 Co (2 at 3.04, 4 at 3.05 and 4 at 3.24 Å) and 2 La at 3.44 Å [2 more B at 3.76 Å]", "Co": "1 C at 1.78 Å, 3 B (1 at 2.21 and 2 at 2.41 Å), 3 Co (1 at 2.54 and 2 at 2.59 Å) and 5 La (1 at 3.04, 2 at 3.05 and 2 at 3.24 Å)", "B": "6 Co (2 at 2.21 and 4 at 2.41 Å) and 3 La (1 at 2.88 and 2 at 2.90 Å)", "C": "2 Co at 1.78 Å (180° apart) and 4 La at 2.60 Å"}, "lowest_mixture_of_other_formulas": [{"formula": "LaCo2B2", "space_group": "I4/mmm", "share_of_atoms": 0.5, "formation_energy_eV_per_atom": -0.437, "structure_is_from": "the Materials Project"}, {"formula": "LaCoC2", "space_group": "Cc", "share_of_atoms": 0.4, "formation_energy_eV_per_atom": -0.307, "structure_is_from": "the Materials Project"}, {"formula": "Co", "share_of_atoms": 0.1}], "energy_above_that_mixture_meV_per_atom": 367}, "structure": {"cell": {"a": 3.898, "b": 10.044, "c": 6.554}, "sites": [["La", "4c", 0, 0.4484, 0.25], ["Co", "8f", 0, 0.1734, 0.0565], ["B", "4c", 0, 0.7351, 0.25], ["C", "4a", 0, 0, 0]], "relaxed_in": "r²SCAN", "before_relaxation": {"source": "a guess, made by putting other elements into a structure that a learned potential had relaxed, and scaling its cell", "space_group": "Cmcm", "cell": {"a": 3.54, "b": 10.441, "c": 6.764}, "sites": [["La", "4c", 0, 0.4591, 0.25], ["Co", "8f", 0, 0.1592, 0.0579], ["B", "4c", 0, 0.7373, 0.25], ["C", "4a", 0, 0, 0]]}}, "notes_on_the_results": {"notes": ["DFT reaches this structure both by itself and after a learned potential has taken the relaxation's first steps. No distortion of lower symmetry was looked for, except any that an order of spins or orbitals brings, so the crystal may be unstable against one.", "Through its 4 C, La shares edges with 4 La, and corners with 4 La (La–C–La 180°). That count leaves out Co and B.", "The formation energy is relative to double hcp La, ferromagnetic fcc Co (lower in r²SCAN than its usual form), α-rhombohedral B and graphite.", "DFT often gives a metal weak moments that the real one lacks, so this one's may not be real."]}, "run_times": {"relaxation_and_ground_state": ["The learned potential PET-OMat, first guess at the structure, which DFT may not use (10 atoms): 8 s on 4 vCPUs (AMD EPYC).", "r²SCAN single point, 13 runs (10 atoms): from 10 s (288 k-points, light settings) to 43 s (240 k-points, spin-polarised, light settings) on 4 vCPUs (AMD EPYC), summing to 5.3 min.", "r²SCAN single point, 13 runs (spin-polarised): from 5 s (20 atoms, 120 k-points, light settings) to 37 s (20 atoms, 400 k-points) on 16 vCPUs, summing to 2.9 min.", "r²SCAN relaxation, 5 runs: from 7 s (10 atoms, 288 k-points, 7 steps) to 37 s (20 atoms, 162 k-points, spin-polarised, 8 steps) on 16 vCPUs (AMD EPYC), summing to 1.8 min.", "r²SCAN relaxation, 2 runs (10 atoms, 120 k-points): 8 s (2 steps) and 18 s (7 steps) on 4 vCPUs (AMD EPYC).", "r²SCAN single point with band energies (20 atoms, 400 k-points, bands at 186 k-points, spin-polarised): 49 s on 16 vCPUs (AMD EPYC).", "Together these used 1.9 vCPU-hours."]}}